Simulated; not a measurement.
{"formula": "Rb2MnSiTe4", "space_group": "I-42m", "property": "refractive index and optical absorption", "method": {"name": "r²SCAN+rVV10 by independent particles, moved to HSE06's gap, without excitons, local fields, phonons or spin–orbit coupling", "program": "dft", "known_error": "We have no test on magnets, and in our tests on 54 other crystals with direct gaps over 1.2 eV, it missed the refractive index measured below the gap by 3% on average."}, "notes": ["In a magnet one shift for all transitions is crude, and those within an ion's own shell, which colour many such crystals, are missing. If p, d or f levels of Te form a band edge, spin–orbit coupling mixes them, which can brighten a weak or forbidden transition, though not one that parity forbids, and can shrink the spread between polarisations.", "The onsets share the error of HSE06's gap. In our tests on eight chalcogenides of divalent manganese, HSE06 missed the measured gap by 0.3 eV on average, and was about 1 eV too narrow in the one oxide.", "The remaining notes are on the crystal's structure and ground state.", "Without a U, the gap in r²SCAN+rVV10 of a compound with moments on an open d shell can be several times too narrow.", "With spin–orbit coupling a gap in r²SCAN+rVV10 is usually too narrow, so it needn't be nearer the real one than the gap without.", "r²SCAN+rVV10 can choose the wrong magnetic order, or give one to a crystal that really has none."], "caution": "Some of these results are doubtful; see the notes after them.", "values": {"refractive_index_at_long_wavelengths": 2.43, "electronic_permittivity": 5.92, "refractive_index_at_589_nm": 2.68, "refractive_index_at_589_nm_by_polarisation": {"across c": 2.57, "along c": 2.89}, "birefringence_at_long_wavelengths": 0.239, "birefringence_at_589_nm": 0.324, "abbe_number": null, "onset_of_direct_absorption_at_1_per_μm_eV": 2.36, "onset_above_band_gap_eV": 0.42, "onset_of_direct_absorption_at_10_per_μm_eV": 2.74, "direct_absorption_at_589_nm_per_μm": 0, "efficiency_of_an_ideal_solar_cell_0.5_μm_thick_by_direct_absorption_percent": 13.2}, "structure": {"cell": {"a": 8.75, "c": 7.066}, "sites": [["Rb", "4c", 0, 0.5, 0], ["Mn", "2a", 0, 0, 0], ["Si", "2b", 0, 0, 0.5], ["Te", "8i", 0.1599, 0.1599, 0.2741]], "relaxed_in": "r²SCAN+rVV10", "starting_structure": "a calculated one from the Alexandria database"}, "ground_state": {"method": "r²SCAN+rVV10", "program": "dft", "energy_above_hull_meV_per_atom": 2, "magnetic_order": "antiferromagnetic"}, "notes_on_the_results": {"notes": ["Every transition is moved up by 0.60 eV, which makes the least direct gap 2.12 eV, as in HSE06. The band gap in HSE06 is 1.94 eV, and without phonons nothing is absorbed between the two.", "The transition across r²SCAN+rVV10's least direct gap is weak: its Kane energy 2|p|²/m is 0.07 eV, as a mean over polarisations (0.11 across c and 0.00 along c). The first transition at that point whose mean Kane energy is 1 eV or more lies 2.32 eV higher.", "Some polarisation reaches 1 per μm at 2.32 eV, and at 2.42 eV all of them do, a spread of 0.11 eV. By axis, it is first reached at 2.33 eV across c and 2.42 eV along c.", "Up to 9 eV, the mean ε₂, smoothed by 0.1 eV, has peaks of 2.2 at 2.9 eV, 9.9 at 5.5 eV and 8.4 at 6.7 eV.", "The mean index rises by 0.2930 from 656 to 486 nm, for an Abbe number of 5.7, which doesn't count, since the crystal absorbs at or near those wavelengths.", "Sunlight (AM1.5G) offers 15.9 mA/cm² above the band gap of 1.94 eV, of which a film 500 nm thick on a mirror, with no reflection at its front, absorbs 8.8 by direct transitions. With only the radiative loss of a perfect absorber with that gap, a film's efficiency would be 13.2%.", "The order of its spins splits polarisations that the given structure makes alike, so the spread of the onsets is unsure, and the birefringence may owe something to that order.", "Spin–orbit coupling, which is left out, narrows the band gap by an estimated 0.17 eV, and may move the onsets by as much. The absorption at 589 nm could then be much stronger."]}, "run_times": {"this_property": ["HSE06 single point with band energies (16 atoms, 16 k-points, bands at 4 k-points, spin-polarised): 1.7 min on 16 vCPUs (Intel Xeon).", "r²SCAN+rVV10 single point with independent-particle optics (16 atoms, 108 k-points, 204 bands, k·p interpolation between the k-points, spin-polarised): 5.1 min on 16 vCPUs (Intel Xeon).", "r²SCAN+rVV10 single point with independent-particle optics (16 atoms, 108 k-points, 1 k-point for the optics, 42 empty bands, spin-polarised): 1.7 min on 16 vCPUs (Intel Xeon).", "Together these used 2.3 vCPU-hours."]}}